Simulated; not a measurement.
{"formula": "CaPt5As", "space_group": "P4/mmm", "property": "optical response and colour of a metal", "method": {"name": "r²SCAN", "program": "dft", "known_error": "In our tests on 21 metals, its reflectance near 633 nm missed the measured one by 4 percentage points in the median, but by 19 to 28 in copper, TiN and AuAl₂, and in an earlier test by 38 in VN."}, "notes": ["The spectrum is that of independent particles, without local fields or spin–orbit coupling. The free electrons' damping isn't calculated, but taken as 0.1 eV. The transitions between bands are smeared by 0.1 eV, and their lifetimes, which would smooth peaks and dips, are left out.", "A reflectance is a flat surface's at normal incidence, and the colour is that of its mirror reflection in daylight. They and ε are means over polarisations. The film is free-standing and has that mean ε, and the sunlight is AM1.5G. The sphere is far smaller than the wavelength, and a value for a range is a mean over photon energy.", "The lowest plasmon is taken as the first energy at which ε₁ rises through zero with an ε₂ under 2, or under 5 if that zero is sharp."], "structure": {"cell": {"a": 4.021, "c": 7.266}, "sites": [["Ca", "1a", 0, 0, 0], ["Pt", "1c", 0.5, 0.5, 0], ["Pt", "4i", 0, 0.5, 0.2905], ["As", "1d", 0.5, 0.5, 0.5]], "relaxed_in": "r²SCAN", "starting_structure": "a guess, made by putting other elements into another crystal's structure, and relaxing or resizing it with learned potentials"}, "values": {"unscreened_plasma_energy_of_free_electrons_eV": 4.44, "least_unscreened_plasma_energy_over_polarisations_eV": 4.11, "polarisation_of_plasmon_and_onset": "across c", "lowest_plasmon_eV": null, "interband_onset_eV": null, "reflectance_percent": {"450 nm": 60, "550 nm": 61, "633 nm": 58, "650 nm": 58}, "permittivity_at_633_nm": {"ε1": 3.9, "ε2": 30}, "interband_ε2": {"0.5 eV": 18, "0.75 eV": 22, "1 eV": 26, "1.25 eV": 32, "1.5 eV": 37, "2 eV": 30, "3 eV": 15, "5 eV": 7.3}, "colour_CIELAB": {"L*": 82, "a*": -1, "b*": 0, "C*": 1}, "sunlight_absorbed_by_an_opaque_piece_percent": 41, "daylight_through_a_10_nm_film_percent": 15, "width_of_hyperbolic_range_eV": 0.0, "absorption_of_a_small_sphere_in_water_um2_per_um3": {"400 to 700 nm": 12, "700 to 1350 nm": 3.5}, "mean_interband_ε2_from_800_to_2500_nm": 27}, "ground_state": {"method": "r²SCAN", "program": "dft", "energy_above_hull_meV_per_atom": 76, "magnetic_order": "none"}, "notes_on_the_results": {"notes": ["The free electrons' plasma energy is 4.44 eV (4.6 across c and 4.1 along c). The plasmon is given for light polarised across c, where the crystal conducts best. That polarisation's ε₁ first rises through zero at 0.76 eV, but with an ε₂ of 27 that is too damped to count as a plasmon. That polarisation has no plasmon up to 24 eV.", "Up to 8 eV, the mean ε₂ of the transitions between bands has a local peak of 38 at 1.6 eV. For light polarised across c, the ε₂ of the transitions between bands is already over 1 at 0.3 eV, the lowest energy that is looked at, so no onset is given.", "At 633 nm, depending on the polarisation, it reflects 57% across c and 60% along c, a contrast of 3 points.", "The absorption of a small sphere of it in water has no strong, clear peak between 0.5 and 5 eV, but rises to 64 μm² per μm³ by 5 eV. The sphere's plasmon needs ε₁ near −3.5 and a small ε₂.", "From 4.97 eV to 5.43 eV, ε₁ is negative for one polarisation and positive for another, and that is the widest of several such stretches. But to count as hyperbolic it has to be larger in size than ε₂ in both, and no such range is 0.05 eV wide. Within that stretch it comes nearest at 5.29 eV, where ε is −0.48 + 6.8i across c and 0.46 + 6.7i along c."]}, "run_times": {"this_property": ["r²SCAN single point with independent-particle optics (7 atoms, 486 k-points, 124 bands, k·p interpolation between the k-points): 87 s on 4 vCPUs (Intel Xeon)."]}}